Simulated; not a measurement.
{"formula": "GaAlP2S8", "space_group": "P222", "property": "refractive index and optical absorption", "method": {"name": "r²SCAN+rVV10 by independent particles, moved to HSE06's gap, without excitons, local fields, phonons or spin–orbit coupling", "program": "dft", "known_error": "In our tests on 54 crystals with direct gaps over 1.2 eV, it missed the refractive index measured below the gap by 3% on average, while Abbe numbers were about a quarter too high, and absorption near the edge was often only half the measured."}, "notes": ["Local fields would lower the index and the absorption most for light polarised perpendicular to its chains.", "The onsets share the error of HSE06's gap. In our tests on 150 semiconductors to which it gave 1 to 4 eV, HSE06 missed the measured gap by 0.3 eV on average, and was up to about 1 eV too narrow in ionic ones.", "Coordinates of k are in the reciprocal axes of the conventional cell.", "The remaining notes are on the crystal's structure and ground state.", "The gap in r²SCAN+rVV10 is typically 20 to 30% too narrow, by our tests."], "caution": "The crystal's structure or ground state is in some doubt; see the notes after the results.", "structure": {"cell": {"a": 5.649, "b": 5.728, "c": 9.343}, "sites": [["Ga", "1a", 0, 0, 0], ["Al", "1f", 0.5, 0, 0.5], ["P", "1c", 0, 0.5, 0], ["P", "1d", 0, 0, 0.5], ["S", "4u", 0.2128, 0.2781, 0.1168], ["S", "4u", 0.2252, 0.2051, 0.6199]], "relaxed_in": "r²SCAN+rVV10", "starting_structure": "a calculated one, made by putting other elements into a structure from the Materials Project or the Crystallography Open Database and relaxing it with the learned potential PET-OMat"}, "values": {"refractive_index_at_long_wavelengths": 2.09, "electronic_permittivity": 4.37, "refractive_index_at_589_nm": 2.16, "refractive_index_at_589_nm_by_polarisation": {"along a": 2.18, "along b": 2.22, "along c": 2.08}, "birefringence_at_long_wavelengths": 0.128, "birefringence_at_589_nm": 0.139, "abbe_number": 23, "onset_of_direct_absorption_at_1_per_μm_eV": 3.92, "onset_above_band_gap_eV": 0.21, "onset_of_direct_absorption_at_10_per_μm_eV": 4.55, "direct_absorption_at_589_nm_per_μm": 0, "efficiency_of_an_ideal_solar_cell_0.5_μm_thick_by_direct_absorption_percent": 0.1}, "ground_state": {"method": "r²SCAN+rVV10", "program": "dft", "energy_above_hull_meV_per_atom": 38, "magnetic_order": "none"}, "notes_on_the_results": {"notes": ["Every transition is moved up by 0.84 eV, which makes the least direct gap 3.82 eV, as in HSE06. The band gap in HSE06 is 3.71 eV, and without phonons nothing is absorbed between the two.", "The transition across r²SCAN+rVV10's least direct gap, at the zone-boundary point k = (0.5, 0, 0), is weak: its Kane energy 2|p|²/m is 0.04 eV, as a mean over polarisations (0.00 along a, 0.13 along b and 0.00 along c). The first transition at that point whose mean Kane energy is 1 eV or more lies 2.08 eV higher.", "Some polarisation reaches 1 per μm at 3.90 eV, and at 4.17 eV all of them do, a spread of 0.27 eV. By axis, it is first reached at 4.08 eV along a, 4.17 eV along b and 3.90 eV along c.", "Up to 11 eV, the mean ε₂, smoothed, has peaks of 6.8 at 7.2 eV and 8.4 at 9.1 eV.", "The remaining notes are on the crystal's structure and ground state.", "The crystal's relaxation moved far from the starting structure."]}, "run_times": {"this_property": ["HSE06 single point with band energies (12 atoms, 32 k-points, bands at 2 k-points): 27 s on 16 vCPUs (AMD EPYC).", "r²SCAN+rVV10 single point with independent-particle optics, 2 runs (12 atoms, 75 k-points): 25 s (1 k-point for the optics, 25 empty bands) and 2.1 min (56 empty bands) on 4 vCPUs (AMD EPYC).", "Together these used 17 vCPU-minutes."]}}